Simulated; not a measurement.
{"fragment": "NH3", "formula": "H3N", "covered_by": "CO*, 8 in the cell, or 7.1 a nm²", "face": "Mo(110)", "about": "Part of a network of reactions for the thermal atomic layer deposition of Mo on itself. The slab was cut from the crystal at rev-vdW-DF2's lattice (a = 3.149 Å), and is 6.7 Å thick, with its lowest 50% of atoms held. In rev-vdW-DF2's tests of this slab with Cl, CO and an adatom, a finer k-mesh than the energies' moved an energy of adsorption by up to 0.03 eV (1.5%), a wider cell (where the site was the same) by 0.02 eV (0.8%), and more held layers by 0.02 eV (0.9%), where the percentages are of those energies' mean size. ", "method": "Plane-wave PAW DFT in our DFT code. rev-vdW-DF2 made the structures and vibrations, from starts that learned potentials proposed, and r²SCAN+rVV10, optB88-vdW and RPBE are single points on those structures. optB88-vdW is close kin to rev-vdW-DF2, so their agreement shows little. RPBE has no dispersion, so it binds large fragments too weakly, to the slab and to each other. A star marks what is adsorbed. Energies are electronic, with no zero-point energy unless they say so. PET-MAD ran with D3 dispersion. The slab is Mo64, with its lowest 32 atoms held, in a cell of 1.12 nm² by 22.5 Å, with a dipole correction. Its k-mesh is 2×2 shifted for structures and 3×3 for energies, which are extrapolated from a Gaussian smearing of 0.2 eV. Each energy had a search for lower electronic states. rev-vdW-DF2's also tested for a magnet, and the other methods have spin only where it found one. In a bond or a structure the slab's atoms are marked (s) and the layer's (l), and z is from the slab's highest atom under the layer alone. Atoms count as bonded within 1.22 times the sum of their covalent radii plus 0.1 Å, and hollows of different stacking aren't told apart. Wavenumbers are with the slab held still, so by the reduced mass the stretch of a bond to one of its atoms is too low, by up to about half where that atom is much the lighter. The layer is held still too, so the stretch of a heavy atom's bond to one of its light atoms can be several times too low. The layer's copies are spectators, and whatever the equation names is added to them. Every structure has that same count, which stay whole on the slab but are arranged anew, and its energy is taken against the layer alone, as its own search arranged it, which needn't be the lowest way. What is added can squeeze the spectators into the rest of a small cell, which can cost more than on a wide face at this coverage. Only a metal atom that is added, bare or in a complex, may bond to spectators, and not if one of its ligands is their like. Any other bond to one counts as another species, and so as another step. Whether such a layer would form, or last at a process's temperature, isn't tested here.", "the_layer_alone_in_rev-vdW-DF2": {"copies_by_their_bonds": {"C to 3 Mo": 8}}, "known_errors": ["Against 9 binding energies of H, O and small molecules on Ru, Rh and Ir, derived from measurements, the mean absolute error was 0.33 eV (29% of the mean size) in rev-vdW-DF2, 0.49 (43%) in r²SCAN+rVV10, 0.33 (29%) in optB88-vdW and 0.29 (25%) in RPBE. In rev-vdW-DF2, all of them were too strong. RPBE's error is mostly that of NH₃ and two alkanes, which it binds too weakly or not at all. In rev-vdW-DF2, 7 differences between them of over 0.2 eV (0.61 on average) were 25% off, and 100% had the right sign. So rev-vdW-DF2 missed our pass mark (0.2 eV and 25%, with differences under 50% off and 85% right in sign). Trends between faces are barely tested. No measured case had a halogen, a precursor or a large ligand, or was on Mo or a compound.", "That check is of clean faces. Among spectators only two values were checked, water's binding among O on Ru and CO's barrier to burning among O on Rh (with 0.44 of a layer, against the measured 0.5), and the mean absolute error was 0.18 eV (20% of the mean size) in rev-vdW-DF2, 0.33 (37%) in r²SCAN+rVV10, 0.18 (21%) in optB88-vdW and 0.27 (30%) in RPBE. These are too few for a pass.", "A lower arrangement may exist. A fragment that is no step's reactant has seldom had such a start.", "Of 161 random states and tops on covered faces, a search twice as long from another seed found one lower by over 0.1 eV for 29 (18%), by 1.12 eV at most, and only a higher one for 25. It found one for 1 of the 2 that had none.", "In 14 random cases with no spin in the narrower cells, VASP's r²SCAN+rVV10 gave the saddles' heights over their two ends within 0.008 eV of this program's on average (1.0% of their mean size), and 0.04 eV at worst."], "search": "The learned potential PET-MAD relaxed 56 starts, and then 48 changes to the lowest. Another learned potential relaxed the lowest again. DFT relaxed 5 of the proposed structures.", "reaction": "NH3(g) → NH3*", "its_energy_eV": {"covered": {"rev-vdW-DF2": -1.43, "r²SCAN+rVV10": -1.61, "optB88-vdW": -1.55, "RPBE": -0.78, "range": "0.83 eV, 62% of their mean size (0.18 eV without RPBE)", "signs": "agree"}, "clean": {"rev-vdW-DF2": -1.12, "r²SCAN+rVV10": -1.21, "optB88-vdW": -1.12, "RPBE": -0.67}}, "rise_from_the_clean_face_eV": {"rev-vdW-DF2": -0.32, "r²SCAN+rVV10": -0.4, "optB88-vdW": -0.43, "RPBE": -0.12, "range": "0.31 eV, 98% of their mean size (0.11 eV without RPBE)", "signs": "agree"}, "in_rev-vdW-DF2": {"bonded": "N to 1 Mo", "bonded_on_the_clean_face": "N to 1 Mo", "bonds_to_the_slab_Å": {"N1–Mo(s)": [2.26]}, "own_bonds_Å": {"N1–H2": 1.03, "N1–H3": 1.03, "N1–H4": 1.03}, "bader_charge_e": 0.14, "bader_charges_e": {"N1": -1.09, "H2": 0.4, "H3": 0.43, "H4": 0.4}, "work_function_eV": {"the_layer_alone": 6.35, "with_it": 5.59}, "wavenumbers_cm-1": "132 135 159 347 584 647 1228 1580 1591 3287 3385 3421", "to_the_nearest_spectators_Å": ["H3–O(l) 2.09", "H2–C(l) 2.78", "H2–C(l) 3.03"], "structure_Å": "N1 0.00 0.00 2.27; H2 0.63 -0.69 2.69; H3 -0.95 -0.22 2.59; H4 0.26 0.92 2.65; Mo(s) 0.20 -0.06 0.02; O(l) -2.92 -0.88 2.34; C(l) 1.65 -3.10 1.75; C(l) 3.49 -0.42 1.75"}, "run_times": ["a search for a fragment's layers with the learned potential PET-MAD (104 atoms): 2,762 s on 16 vCPUs (AMD EPYC).", "anneals by molecular dynamics, and relaxations with a learned potential, and not DFT (80 atoms): 121 s on one shared H100.", "relaxations with a learned potential, and not DFT, 2 runs (80 to 84 atoms): 1 to 2 s each on one shared H100.", "rev-vdW-DF2 relaxation of a slab in our DFT code, 9 runs (80 to 84 atoms): 62 to 329 s each on 16 vCPUs (AMD EPYC, Intel Xeon).", "rev-vdW-DF2 single point on a slab in our DFT code, with a search for lower electronic states, 3 runs (80 to 84 atoms): 67 to 310 s each on 16 vCPUs (AMD EPYC, Intel Xeon).", "a search for a fragment's poses with the learned potential PET-MAD (68 atoms): 48 s on 16 vCPUs (AMD EPYC).", "a search for a fragment's poses among spectators with the learned potential PET-MAD (84 atoms): 324 s on 16 vCPUs (AMD EPYC).", "r²SCAN+rVV10 single point on a slab in our DFT code, with a search for lower electronic states, 2 runs (80 to 84 atoms): 118 to 196 s each on 16 vCPUs (AMD EPYC, Intel Xeon).", "optB88-vdW single point on a slab in our DFT code, with a search for lower electronic states, 2 runs (80 to 84 atoms): 43 to 118 s each on 16 vCPUs (AMD EPYC, Intel Xeon).", "RPBE single point on a slab in our DFT code, with a search for lower electronic states, 2 runs (80 to 84 atoms): 37 to 75 s each on 16 vCPUs (AMD EPYC, Intel Xeon).", "rev-vdW-DF2 force constants of an adsorbate by finite differences in our DFT code (84 atoms): 428 s on 16 vCPUs (AMD EPYC)."]}